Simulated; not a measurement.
{"property": "capture of carriers at a defect's level", "host": "monoclinic HfO₂", "formula": "HfO2", "space_group": "P2_1/c", "defect": "Ca on a site of Hf next to a vacancy of O", "symbol": "Ca_Hf–v_O", "level": "(+2/+1)", "lies_on": "site 2 of O's 2 kinds (3 Hf at a mean 2.08 Å in the crystal)", "method": "Every value is calculated by DFT, and not measured, in our plane-wave PAW DFT code. Each is under its method's name: the screened hybrid HSE06; DD-r²SCAN, which is r²SCAN with a share of 1/ε∞ = 0.22 of unscreened exact exchange; the middle-range hybrid HISS; or plain r²SCAN, whose gap is too narrow. The cell has 144 sites, on r²SCAN's lattice, with one mean-value k-point and smooth cutoffs centred on 510 eV (HSE06 and HISS) and 540 eV (DD-r²SCAN and r²SCAN). Each charge's start came from a search of many sites, shapes and spins in r²SCAN and HSE06, on an earlier build. HSE06 relaxed those starts. To find two states that a downhill path joins, one charge's structure is then given the other charge and relaxed. Each method relaxed both states at those spins, and followed each along the line through the minima, with closed shells kept unpolarised. Lower electronic states were searched for at both minima's structures, and not at the other points. The points take a looser SCF tolerance than the default, which moved a test's energy by under 0.2 meV. Where the carrier leaves its orbital on the defect, the difference of the two curves is extended as a straight line. Levels have Kumagai and Oba's correction (Phys. Rev. B 89, 195205), and count from that method's own band edges. The ions beyond the cell are added, as a second vibration that a point charge displaces, to the relaxation energies, Huang–Rhys factors, light, barriers and cross-sections. Cross-sections follow Alkauskas, Yan and Van de Walle (Phys. Rev. B 90, 075202), on each method's anharmonic curves. All take HSE06's electron–phonon coupling with the bands within 26 meV of the edge, uncorrected for the cell's charge, and a point charge's Sommerfeld factor at HSE06's harmonic mean mass. That analysis is by our own code. There is no spin–orbit coupling, dispersion term, vibrational entropy or narrowing of the gap by vibrations.", "lab_check": {"result": "This kind missed most of the marks that were set before it was compared with measurements. Only its levels passed. The figures are HSE06's, mostly for Si, Ge and GaN, and no gate oxide or silicon nitride was checked.", "levels": "Passed in HSE06 and DD-r²SCAN, and missed in the other two. 55 of 57 were found, and missed by 0.13 eV on average (10% of the gap), and by up to 0.67. DD-r²SCAN's missed by 0.13, HISS's by 0.18 and r²SCAN's by 0.28. Differences within a host missed by 0.14 eV, which is 90% of their mean size, though those over 0.2 eV had the right sign in 93% of pairs. The only three in oxides (Ga₂O₃ and ZnO) were all about 0.4 eV too shallow (34 to 71% of their depth). HSE06's gaps of GaN and AlN are 8% too narrow, and the other hybrids' 5 to 16% too wide. Oxides' gaps may be further off.", "relaxation_energies": "Missed. 20 were too large by 0.17 eV on average (53% of the measured mean), as an offset and not a factor, and the other hybrids' were larger still. In GaN about 0.07 eV of that comes from how the measured ones are defined. Changes within a host were good to 28%, and those over 0.1 eV had the right sign in 96% of pairs. Ten phonon energies were 37% too low, largely as they leave out the ions beyond the cell.", "light": "Missed. All 16 energies were too low, by 0.45 eV on average (17%; DD-r²SCAN's missed by 12% and HISS's by 11%) and by up to 1.3 in ZnO, though changes over 0.2 eV within a host all had the right sign. Ten widths in GaN were within 11% on average, but their order was unreliable.", "cross_sections": "Missed badly. 30 of 44 got a value. The 16 that release under three times their relaxation energy were off by a median factor of 10, and by up to 10⁵. The other 14 were off by a median factor of about 6,000, and by up to 10¹⁰ or more, nearly all too low, as were all 7 at attractive centres.", "barriers": "Missed. The cross-sections' own had a value for only 11, which missed by 0.02 eV on average, or as much as their size. Of the 16 classical barriers on the curves, 8 were under 0.1 eV, and the rest were 0.12 to 2.3 eV. So a high barrier or a small cross-section here doesn't show that the real capture is slow."}, "known_error": "A random sample, of 69 levels of 25 defects, was repeated in HSE06 in a cell about twice as large, at one k-point. In gaps over 2 eV the levels moved by 0.3% of the gap on average, the relaxation energies by 1.5% of their mean and the barriers by 5% of theirs. In narrower gaps those were 1.3%, 7% and 27%, the last mostly in a few cases. Cross-sections typically moved under twofold, but at worst by over 10⁵ (in Ge). By the later, fuller set of those repeats, about one in nine distances between the minima, and one in seven Huang–Rhys factors, moved by 10% or more. Searching 26 crossings in all coordinates changed their barriers by about 20% of their mean, and lowered 5 by over 0.1 eV. In a small cell, VASP's HSE06 repeated 172 sums of the two relaxation energies to 0.3% of their mean in the wider gaps, and to 0.5% in the narrower. In one more it ended in another electronic state, and was 55% higher. A barrier that rests on an extended curve is rough. Searching 61 defects again, with three times the random moves, found a lower state at 7 of their 183 stable charges (4%).", "definitions": "Q is the mass-weighted distance along the straight line from the higher charge's minimum (x = 0) to the lower's (x = 1). A charge's relaxation energy is its energy at the other's structure above its own minimum. Its phonon energy is from the cell's curvature along Q about that minimum, and its Huang–Rhys factor counts the phonons in its relaxation. A barrier on the curves is the least classical energy at which the two states meet, with the carrier at its band's edge. Tunnelling or a crossing off the line can make a real activation energy far lower, and a repulsive centre's field adds to it. Marcus's is (released − λ)²/4λ, for the mean relaxation energy λ, where the two are within twofold. A capture is inverted if it releases more than the final charge's relaxation energy. Light's energies are vertical ones, between the level and that band's edge. They're given where they lie in the gap and both charges keep the carrier on the defect, and don't show that it glows. A width is at half height, for a Gaussian. It takes one vibration along the line for all those in the cell, and so is narrower than they would give wherever soft and stiff ones both take part. A cross-section is for direct capture by many phonons alone, into one final structure, and is the coefficient over √(3kT/m), with the density-of-states mass. It leaves out capture through excited or hydrogen-like states, other vibrations, Auger capture and light, so a real one can be far larger. The carrier is taken to be in its band, though many oxides trap holes by themselves. A host's atom between the sites, with an empty site beside it, has sometimes just swung aside by about 1 Å, with its bonds whole. A small v is a vacancy.", "notes_with_values_in_HSE06_unless_they_name_another_method": ["In this host HSE06 traps a hole with no defect, about 0.11 eV from its band's edge. So a defect binds one only by as much as its level is deeper than that.", "Some of these results are doubtful; see the notes after them."], "band_gap_eV": {"HSE06": 5.72, "DD-r²SCAN": 6.58, "HISS": 6.58, "r²SCAN": 4.59}, "level_above_valence_band_eV": {"HSE06": 0.26, "DD-r²SCAN": 0.74, "HISS": 0.77}, "distance_between_the_minima_u½Å": {"HSE06": 3.3, "DD-r²SCAN": 3.48, "HISS": 3.62}, "longest_move_of_an_atom_Å": {"HSE06": 0.14, "DD-r²SCAN": 0.15, "HISS": 0.16}, "part_of_each_relaxation_energy_from_ions_beyond_the_cell_eV": 0.28, "states": [{"charge": 2, "net_spin_μB": 0, "structure_in_HSE06": "One Ca lies on a 7-fold site of Hf, with 6 O at 2.24 to 2.32 Å. A 3-fold site of O is empty, 2.09 Å from the Ca.", "relaxation_is_a_rough_one_from_an_extended_curve_in": "HSE06, DD-r²SCAN and HISS", "relaxation_energy_eV": {"HSE06": 1.04, "DD-r²SCAN": 1.24, "HISS": 1.35}, "phonon_energy_meV": {"HSE06": 25, "DD-r²SCAN": 26, "HISS": 27}, "Huang_Rhys_factor": {"HSE06": 34.0, "DD-r²SCAN": 40.0, "HISS": 43.0}}, {"charge": 1, "net_spin_μB": 1, "structure_in_HSE06": "One Ca lies on a 7-fold site of Hf, with 6 O at 2.19 to 2.32 Å. A 3-fold site of O is empty, 2.10 Å from the Ca.", "relaxation_energy_eV": {"HSE06": 1.28, "DD-r²SCAN": 1.38, "HISS": 1.48}, "phonon_energy_meV": {"HSE06": 28, "DD-r²SCAN": 28, "HISS": 29}, "Huang_Rhys_factor": {"HSE06": 38.0, "DD-r²SCAN": 42.0, "HISS": 45.0}}], "electron_capture": {"reaction": "Ca_Hf–v_O(+2) + e⁻ → Ca_Hf–v_O(+1)", "centre": "attractive", "energy_released_eV": {"HSE06": 5.46, "DD-r²SCAN": 5.84, "HISS": 5.81}, "barrier_rests_on_an_extended_curve_in": "HSE06, DD-r²SCAN and HISS", "barrier_on_the_curves_eV": {"HSE06": "over 2.5", "DD-r²SCAN": "over 2.5", "HISS": "over 2.5"}, "Marcus's_barrier_eV": {"HSE06": "over 2.5", "DD-r²SCAN": "over 2.5", "HISS": "over 2.5"}, "emitted_light_eV": {"HSE06": 4.19, "DD-r²SCAN": 4.46, "HISS": 4.33}, "its_width_at_0_K_eV": {"HSE06": 0.54, "DD-r²SCAN": 0.55, "HISS": 0.56}, "doubts_on_the_cross_section": "In HSE06 the capture releases over three times its relaxation energy, where one vibration gives far too little, and other routes usually take over. An attractive centre often captures much faster through its hydrogen-like states.", "direct_multiphonon_cross_section_at_300_K_cm²": {"HSE06": "under 1e-24", "DD-r²SCAN": "under 1e-24", "HISS": "under 1e-24"}, "in_HSE06": {"coupling_eV_per_u½Å": 0.016, "coupling_taken_at": "Ca_Hf–v_O(+2)", "Sommerfeld_factor_at_300_K": 21.0}}, "hole_capture": {"reaction": "Ca_Hf–v_O(+1) + h⁺ → Ca_Hf–v_O(+2)", "centre": "repulsive", "energy_released_eV": {"HSE06": 0.26, "DD-r²SCAN": 0.74, "HISS": 0.77}, "barrier_rests_on_an_extended_curve_in": "HSE06, DD-r²SCAN and HISS", "barrier_on_the_curves_eV": {"DD-r²SCAN": 0.05, "HISS": 0.07}, "Marcus's_barrier_eV": {"HSE06": 0.18, "DD-r²SCAN": 0.06, "HISS": 0.07}, "absorbed_light_that_frees_the_carrier_eV": {"HSE06": 1.53, "DD-r²SCAN": 2.12, "HISS": 2.24}, "direct_multiphonon_cross_section_at_300_K_cm²": {"HSE06": 4.6e-19, "DD-r²SCAN": 3.2e-17, "HISS": 1.8e-17}, "its_range_among_the_hybrids_in_decades": 1.8, "in_HSE06": {"coupling_eV_per_u½Å": 0.063, "coupling_taken_at": "Ca_Hf–v_O(+2)", "Sommerfeld_factor_at_300_K": 0.0014, "coefficient_at_300_K_cm³_per_s": 3.1e-12, "cross_section_cm²": {"150 K": 2.8e-21, "450 K": 4.8e-18}, "its_activation_energy_near_300_K_eV": 0.17}}, "agreement_between_methods": {"the_level_lies": {"in the gap's lower half": "HSE06, DD-r²SCAN and HISS"}, "the_lower_barrier_on_the_curves_is": {"the hole's": "HSE06, DD-r²SCAN and HISS"}, "the_electron's_capture_is": {"inverted": "HSE06, DD-r²SCAN and HISS"}, "the_hole's_capture_is": {"not inverted": "HSE06, DD-r²SCAN and HISS"}, "range_of_λ_among_the_hybrids_as_percent_of_its_mean": 20}, "atoms_in_HSE06": {"orbital_that_takes_the_carrier": "By Löwdin's projections at x = 0.5 and one k-point, which can make like atoms differ, it has 57% on O12 (mostly p), 6% on O15 (mostly p), 6% on O11 (mostly p) and 5% on O14 (mostly p), and 19% on the half of the atoms that is furthest from the defect.", "bonds_and_near_distances_that_change_most_Å_from_+2_to_+1": ["Hf4–O12 2.195 → 2.055", "Hf4–O13 2.155 → 2.286", "Hf3–O12 2.290 → 2.160", "O12–Hf5 2.130 → 2.016", "Hf5–O16 2.156 → 2.240", "Hf5–O17 2.087 → 2.168", "Hf1–Ca1 4.092 → 4.129"], "shortest_distances_between_a_vacancy's_neighbours_Å": ["Hf–Ca 3.51 → 3.51 (3.31 in the perfect crystal)", "Hf–Hf 3.80 → 3.80 (3.41 in the perfect crystal)", "Hf–Ca 4.09 → 4.13 (3.91 in the perfect crystal)"], "columns": "atom | place at x = 0, in Å from the defect's middle | move to x = 1, in Å | moments at x = 0 and 1, in μB | Bader charges likewise", "nearest_atoms": ["Ca1 | -0.92 0.47 -0.16 | -0.01 0.03 0.03 | 0.01 0.01 | 1.60 1.59", "O1 | 2.84 -0.88 0.93 | 0.00 0.00 0.00 | 0.00 0.00 | -1.43 -1.43", "O2 | -1.69 -0.99 -1.67 | 0.11 0.02 0.05 | -0.05 0.00 | -1.37 -1.40", "Hf1 | 2.19 -2.14 -0.65 | 0.01 -0.01 -0.01 | 0.00 0.00 | 2.74 2.73", "O3 | 0.05 1.31 1.70 | 0.00 0.01 0.02 | 0.04 0.03 | -1.35 -1.35", "O4 | 0.60 1.96 -0.96 | -0.01 -0.01 -0.01 | 0.77 0.77 | -0.85 -0.85", "O5 | -1.99 -1.06 1.12 | 0.00 0.01 0.01 | 0.00 0.00 | -1.40 -1.40", "O6 | -2.46 1.77 0.94 | -0.01 0.01 0.02 | 0.00 0.00 | -1.40 -1.41", "Hf2 | 1.67 0.31 2.21 | 0.00 0.00 0.00 | 0.00 0.00 | 2.73 2.73", "O7 | -1.92 1.74 -1.83 | -0.04 -0.02 0.01 | 0.00 0.00 | -1.40 -1.40", "O8 | 1.21 -1.12 -2.19 | 0.03 -0.03 -0.03 | 0.00 0.00 | -1.38 -1.38", "O9 | 0.32 -2.93 -0.72 | 0.02 -0.02 -0.01 | 0.00 0.00 | -1.38 -1.38", "O10 | 0.47 -1.29 2.71 | 0.00 0.00 0.00 | 0.00 0.00 | -1.38 -1.38", "Hf3 | -3.07 -2.05 -0.48 | 0.00 0.05 -0.07 | 0.00 0.00 | 2.77 2.77", "Hf4 | -2.52 0.27 -3.19 | -0.08 -0.10 0.05 | 0.00 0.00 | 2.77 2.77", "O11 | -4.23 -0.51 0.14 | 0.00 0.01 0.04 | -0.04 0.00 | -1.34 -1.36", "O12 | -3.94 -1.22 -2.43 | 0.09 -0.08 0.00 | -0.75 0.00 | -0.85 -1.35", "O13 | -1.48 1.73 -4.39 | 0.00 0.00 0.01 | 0.00 0.00 | -1.40 -1.40", "O14 | -4.31 1.24 -3.41 | 0.00 0.04 -0.03 | -0.04 0.00 | -1.34 -1.36", "Hf5 | -5.62 -2.49 -2.75 | 0.12 0.07 0.02 | -0.01 0.00 | 2.76 2.77", "O15 | -4.27 -3.82 -3.48 | -0.02 -0.08 0.00 | -0.04 0.00 | -1.34 -1.36", "O16 | -6.64 -3.48 -4.37 | 0.02 0.02 0.00 | 0.00 0.00 | -1.40 -1.41", "O17 | -7.10 -3.57 -1.75 | 0.03 0.02 0.00 | 0.00 0.00 | -1.40 -1.41"]}, "curves_in_HSE06": {"columns": "x | Q in u½Å | the cell's energy in eV above its own minimum, of Ca_Hf–v_O(+2) | of Ca_Hf–v_O(+1). Brackets mark a point that the curve leaves out, as one charge's electrons are changing their state there or before it, and a dash one that wasn't obtained.", "points": ["-1.72 | -5.67 | 2.603 | (3.867)", "-1.27 | -4.19 | 1.403 | (2.683)", "-0.84 | -2.77 | 0.606 | (1.902)", "-0.43 | -1.41 | 0.155 | (1.467)", "0.00 | 0.00 | 0.000 | 0.991", "0.25 | 0.83 | 0.049 | 0.566", "0.50 | 1.65 | 0.182 | 0.255", "0.75 | 2.48 | (0.348) | 0.065", "1.00 | 3.30 | (0.432) | 0.000", "1.37 | 4.52 | (0.588) | 0.147", "1.74 | 5.75 | (1.030) | 0.610", "2.11 | 6.97 | (1.804) | 1.411", "2.49 | 8.23 | (2.975) | 2.613"]}, "host_crystal": {"primitive_cell_Å": ["5.1136 0.0000 -0.0068", "0.0000 5.1816 0.0000", "-0.8647 0.0000 5.2237"], "supercell_matrix": [[-1, 2, -1], [1, 2, 1], [2, -1, -1]], "nearest_image_Å": 12.4, "means_over_directions_in_r²SCAN": {"optical_permittivity": 4.55, "static_permittivity": 17.6, "mean_longitudinal_optical_phonon_meV": 83}, "masses_of_one_band_and_valley_in_HSE06": {"electron": {"density_of_states": 1.6, "harmonic_mean": 1.3}, "hole": {"density_of_states": 3.1, "harmonic_mean": 2.7}}}, "notes_on_the_results": {"notes_with_values_in_HSE06_unless_they_name_another_method": ["This Ca_Hf–v_O(+2) lies 0.84 eV above the lowest that was found at that charge, and so is metastable. The level between the two charges' lowest states is at 1.09 eV from the valence band's edge.", "Ca_Hf–v_O(+2) has opposed moments, and may be a broken-symmetry stand-in for its true spin state.", "Ca_Hf–v_O(+1) is never the lowest charge (a negative U), by at least 0.26 eV: +2 and 0 are equal at 0.83 eV from the valence band's edge.", "In HSE06, DD-r²SCAN and HISS Ca_Hf–v_O(+1) changes its electronic state on the way to the conduction band, probably as its remaining hole hops to the carrier's atom. Its curve is extended from before that change.", "In r²SCAN a carrier spread over the cell on relaxing, so there are no values.", "With no defect, this host traps two holes in HSE06 as an O–O bond, and this level is little deeper than that, if at all. "]}, "run_times": ["HSE06 relaxation and search for lower electronic states in our DFT code, 4 runs (143 atoms): 29 to 111 s each on one H100.", "HSE06 in our DFT code: both charges' relaxations, the points of both curves, and the searches for lower electronic states (143 atoms): 391 s on one H100.", "HSE06 relaxation of the perfect supercell, and band edges in the primitive cell, in our DFT code (144 atoms): 19 s on one H200.", "HSE06 electron–phonon couplings with the band edges in our DFT code (143 atoms): 136 s on one H100.", "DD-r²SCAN in our DFT code: both charges' relaxations, the points of both curves, and the searches for lower electronic states (143 atoms): 488 s on one H100.", "DD-r²SCAN relaxation of the perfect supercell, and band edges in the primitive cell, in our DFT code (144 atoms): 17 s on one H200.", "HISS in our DFT code: both charges' relaxations, the points of both curves, and the searches for lower electronic states (143 atoms): 457 s on one H100.", "HISS relaxation of the perfect supercell, and band edges in the primitive cell, in our DFT code (144 atoms): 49 s on one H200.", "r²SCAN in our DFT code: both charges' relaxations, the points of both curves, and the searches for lower electronic states (143 atoms): 1,350 s on 32 vCPUs (AMD EPYC 9755).", "r²SCAN relaxation of the perfect supercell, and band edges in the primitive cell, in our DFT code (144 atoms): 20 s on 32 vCPUs (AMD EPYC)."]}